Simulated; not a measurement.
{"subject": "Segregation of P in place of Si to the (131) twin boundary of TiSi2 (C54)", "series": ["Guests in place of Si at the (131) twin boundary of TiSi2 (C54), in which the guest changes", "P in place of Si at the grain boundaries of TiSi2 (C54), in which the boundary changes"], "method": "Plane-wave PAW r²SCAN, at a cutoff of 360 eV, with no spin–orbit coupling, zero-point energy or entropy. The periodic cell has 144 sites and one guest for every 0.73 nm² of the boundary, 8.3 Å from its images. Its size is fixed, and its second boundary, whose atoms are held, is 13.7 Å away. The learned potential PET-MAD proposed forms at the boundary from 75 starts. r²SCAN relaxed 9 of those forms, mostly the likeliest to be lowest. The perfect crystal, in a cell of 96 sites, was searched likewise. Throughout, the perfect crystal included, the guest replaces one Si atom. It may prefer another sort of site, which isn't compared here. A guest beside a vacancy wasn't tried, and a large one may lie lower there. Relaxations ran to 0.015 eV/Å, looser than the program's default, on 5 k-points with a Gaussian smearing of 0.25 eV. Each energy is a single point on 27 k-points, at a smearing of 0.15 eV, with a search for lower electronic states, extrapolated to no smearing. In those the program solves a few k-points and interpolates to the rest, which isn't its default, and the search's trials take a coarser mesh. The other cells' meshes are about as dense. The other methods are such single points on r²SCAN's lowest structures, scaled to their own volume of TiSi2: PBEsol (330 eV, lengths × 0.996) and RPBE (330 eV, lengths × 1.0114). Neighbours are an element's atoms up to 1.25 times as far as its nearest. A segregation energy is a form's energy less that of the guest's lowest form in the perfect crystal, so a negative one means that the boundary binds it. Whether the guest would dissolve or precipitate isn't tested.", "known_errors": "In our tests on 6 cases in conducting compounds, twice the area moved the lowest segregation energy by 0.03 eV on average (3% of the mean size, and at most 0.05 eV), and the change in the work of separation by 0.02 eV on average (2% of the mean size, and at most 0.03 eV). Harder searches on other potentials found a form over 0.05 eV lower, in the bulk or at the boundary, in 1 of 20 random cases, and on the faces in 1 of 20. The wider cells were of NiAl, RuAl and TiN, the searches were in those, ZrN and TaN, and neither had a silicide or an antisite.", "lab_check": "Too few measurements could be compared to pass or fail our segregation energies in conducting compounds. Against the only one, a loosely measured free energy in NiAl, r²SCAN bound the guest too strongly, by 438% of the measured size.", "clean_boundary": {"method": "r²SCAN", "crystal": "C54", "disorientation_deg": 66.71, "energy_J_m2": 0.543, "excess_volume_A": -0.03, "work_of_separation_J_m2": 3.09, "roomiest_hole_radius_A": 1.89, "roomiest_hole_radius_in_the_bulk_A": 1.74, "repeat_in_coincidence_cells": 1, "found_by": "A search of 1,175 trials on interatomic potentials, ranked by the learned PET-MAD, varied the grains' slide, the boundary's number of atoms and its repeat, at the crystal's composition. r²SCAN relaxed the lowest candidates, and this is the lowest of those that ended soundly, or the simplest that ties with it."}, "in_the_perfect_crystal": [{"form": "in place of Si", "r²SCAN": {"site_without_the_guest": {"neighbours": "5 Si at a mean 2.66 Å and 5 Ti at a mean 2.67 Å", "Voronoi_volume_A3": 13.9}, "guest_to_neighbours_A": {"Ti": [2.5, 2.5, 2.68, 2.68, 2.77], "Si": [2.54, 2.54, 2.65, 2.88, 2.88]}, "guest_Voronoi_volume_A3": 13.9, "largest_move_of_the_host_A": 0.07, "guest_Bader_charge_e": -1.16}}], "at_the_boundary": [{"form": "in place of Si, 1.1 Å from the plane", "such_places_per_nm2": 2.74, "r²SCAN": {"site_without_the_guest": {"neighbours": "4 Si at a mean 2.61 Å and 5 Ti at a mean 2.61 Å", "Voronoi_volume_A3": 13.8}, "guest_to_neighbours_A": {"Ti": [2.5, 2.54, 2.57, 2.58, 2.63], "Si": [2.51, 2.51, 2.53, 3.06, 3.09]}, "guest_Voronoi_volume_A3": 13.7, "largest_move_of_the_host_A": 0.09, "guest_Bader_charge_e": -1.32, "segregation_energy_eV": -0.1}}, {"form": "in place of Si, 0.4 Å from the plane", "such_places_per_nm2": 2.74, "r²SCAN": {"site_without_the_guest": {"neighbours": "5 Si at a mean 2.80 Å and 6 Ti at a mean 2.63 Å", "Voronoi_volume_A3": 14.1}, "guest_to_neighbours_A": {"Ti": [2.48, 2.54, 2.55, 2.57, 2.65, 2.74], "Si": [2.52, 2.73, 2.81, 3.02]}, "guest_Voronoi_volume_A3": 13.9, "largest_move_of_the_host_A": 0.08, "guest_Bader_charge_e": -1.3, "segregation_energy_eV": -0.09}}, {"form": "in place of Si, 1.5 Å from the plane", "such_places_per_nm2": 2.74, "r²SCAN": {"site_without_the_guest": {"neighbours": "5 Si at a mean 2.77 Å and 5 Ti at a mean 2.58 Å", "Voronoi_volume_A3": 14.0}, "guest_to_neighbours_A": {"Si": [2.35, 2.7], "Ti": [2.46, 2.48, 2.49, 2.58, 2.64]}, "guest_Voronoi_volume_A3": 13.9, "largest_move_of_the_host_A": 0.1, "guest_Bader_charge_e": -1.34, "segregation_energy_eV": -0.09}}, {"form": "in place of Si, 1.9 Å from the plane (the tightest site)", "such_places_per_nm2": 2.74, "r²SCAN": {"site_without_the_guest": {"neighbours": "6 Si at a mean 2.69 Å and 5 Ti at a mean 2.66 Å", "Voronoi_volume_A3": 13.6}, "guest_to_neighbours_A": {"Si": [2.4, 2.51, 2.74, 2.81, 2.84], "Ti": [2.48, 2.49, 2.67, 2.7, 2.77]}, "guest_Voronoi_volume_A3": 13.6, "largest_move_of_the_host_A": 0.09, "guest_Bader_charge_e": -1.26, "segregation_energy_eV": 0.04}}, {"form": "in place of Si, 0.5 Å from the plane", "such_places_per_nm2": 2.74, "r²SCAN": {"site_without_the_guest": {"neighbours": "6 Si at a mean 2.68 Å and 4 Ti at a mean 2.67 Å", "Voronoi_volume_A3": 14.1}, "guest_to_neighbours_A": {"Si": [2.44, 2.56, 2.63, 2.67, 3.02, 3.03], "Ti": [2.49, 2.63, 2.64, 2.7]}, "guest_Voronoi_volume_A3": 14.2, "largest_move_of_the_host_A": 0.08, "guest_Bader_charge_e": -1.13, "segregation_energy_eV": 0.07}}, {"form": "in place of Si, 3.2 Å from the plane", "such_places_per_nm2": 2.74, "r²SCAN": {"site_without_the_guest": {"neighbours": "5 Si at a mean 2.63 Å and 5 Ti at a mean 2.66 Å", "Voronoi_volume_A3": 13.7}, "guest_to_neighbours_A": {"Si": [2.5, 2.52, 2.53, 2.87, 2.91], "Ti": [2.5, 2.52, 2.64, 2.65, 2.81]}, "guest_Voronoi_volume_A3": 13.6, "largest_move_of_the_host_A": 0.07, "guest_Bader_charge_e": -1.21, "segregation_energy_eV": 0.12}}, {"form": "in place of Si, 0.9 Å from the plane (the roomiest site)", "such_places_per_nm2": 2.74, "r²SCAN": {"site_without_the_guest": {"neighbours": "5 Si at a mean 2.64 Å and 4 Ti at a mean 2.63 Å", "Voronoi_volume_A3": 14.2}, "guest_to_neighbours_A": {"Ti": [2.46, 2.47, 2.61, 2.72], "Si": [2.46, 2.55, 2.58, 2.77, 2.98]}, "guest_Voronoi_volume_A3": 14.0, "largest_move_of_the_host_A": 0.09, "guest_Bader_charge_e": -1.13, "segregation_energy_eV": 0.16}}], "lowest_form": {"segregation_energy_eV": {"r²SCAN": -0.1, "PBEsol": -0.08, "RPBE": -0.1}, "agreement": "The methods agree on the sign. In r²SCAN, PBEsol and RPBE the boundary binds the guest. They span 0.02 eV, or 20% of the largest."}, "cohesion": {"method": "The cell is parted at the weakest cut that was found for the clean boundary (others may be as weak) by 13 Å of vacuum, with a dipole correction, and relaxed. The change in the work of separation is the guest's energy on the faces less that in its lowest form at the boundary (Rice and Wang's measure), so a positive one strengthens it and a negative one embrittles it. This is ideal brittle parting, with no plasticity, and it matters only as far as the guest gathers there. r²SCAN relaxed 7 of the potential's forms on the faces.", "lab_check": "Too few measurements could be compared to pass or fail our changes to cohesion in conducting compounds. r²SCAN had the right sign for 0 of 2 guests that mechanical tests find to strengthen NiAl's boundaries, or for 2 of 2 with the guest left where the cut finds it. No other compound was checked.", "with_the_guest_in_its_lowest_form_on_or_just_under_either_face": {"form": "in place of Si, in the outermost plane of a face that ends in Si and Ti", "r²SCAN": {"site_without_the_guest": {"neighbours": "4 Ti at a mean 2.64 Å and 5 Si at a mean 2.84 Å"}, "guest_to_neighbours_A": {"Si": [2.42, 2.81, 3.0], "Ti": [2.47, 2.5, 2.61, 2.72]}, "largest_move_of_the_host_A": 0.15, "guest_Bader_charge_e": -1.21, "change_in_work_function_eV": 0.01, "segregation_energy_eV": -0.47}, "change_in_work_of_separation_eV_per_guest": {"r²SCAN": -0.37, "PBEsol": -0.31, "RPBE": -0.38}, "at_this_coverage": {"r²SCAN": {"J_m2": -0.08, "percent_of_the_clean_work": -2.6}}, "agreement": "The methods agree on the sign. In r²SCAN, PBEsol and RPBE it lowers the work of separation of the boundary. They span 0.07 eV, or 18% of the largest."}, "with_the_guest_left_where_that_cut_finds_it": {"form": "in place of Si, 0.5 Å beneath the outermost plane of a face that ends in Si and Ti, though open to the vacuum", "r²SCAN": {"site_without_the_guest": {"neighbours": "5 Si at a mean 2.75 Å and 4 Ti at a mean 2.62 Å"}, "guest_to_neighbours_A": {"Ti": [2.45, 2.5, 2.52, 2.83], "Si": [2.47, 2.66, 2.73]}, "largest_move_of_the_host_A": 0.09, "guest_Bader_charge_e": -1.19, "change_in_work_function_eV": 0.06, "segregation_energy_eV": -0.43}, "change_in_work_of_separation_eV_per_guest": {"r²SCAN": -0.33, "PBEsol": -0.26, "RPBE": -0.3}, "at_this_coverage": {"r²SCAN": {"J_m2": -0.07, "percent_of_the_clean_work": -2.3}}, "agreement": "The methods agree on the sign. In r²SCAN, PBEsol and RPBE it lowers the work of this parting, which isn't the easiest. They span 0.07 eV, or 21% of the largest."}}, "structure": {"about": "The lowest form at the boundary, relaxed in r²SCAN, in Å, from the guest outwards. The boundary is normal to z.", "cell": [[6.264, 7.484, 0.0], [-3.506, 7.484, 0.0], [0.0, 0.0, 27.433]], "atoms": "P 0.00 0.00 0.00; Ti 0.03 -0.55 -2.43; Si -0.06 -1.36 2.11; Si 1.25 1.54 1.53; Si -1.45 -1.94 -0.74; Ti 2.39 0.52 -0.70; Ti -2.41 0.52 -0.70; Ti 1.04 -2.36 -0.13; Ti -1.19 1.09 2.07; Si -1.29 2.77 -0.23; Si 2.39 -1.05 1.65; Si -2.52 -1.05 1.65; Si 1.21 2.92 -0.68; Si -1.10 1.83 -2.55; Si 1.32 1.61 -2.88; Si -2.38 -0.87 -3.02; Si 2.49 -0.87 -3.02; Ti -1.31 -3.50 1.52; Ti 1.22 -0.04 3.85; Si 1.29 -2.93 -2.63; Ti 0.07 3.98 1.51; Ti 3.68 1.10 2.11; Si 3.61 2.71 -0.17; Si 0.04 2.43 3.89; Si 1.14 -3.90 2.18; Si -0.18 -4.57 -0.67; Si -1.22 -0.42 4.45; Ti -1.15 -3.43 -2.96; Si -1.11 0.42 -4.72; Si 3.79 1.80 -2.53; Si 2.51 3.60 2.19; Ti 0.22 4.07 -2.94; Si 2.40 -2.51 3.85; Si 0.03 -2.09 -4.78; Si -2.48 -2.51 3.85; Ti -0.04 -2.91 4.43; Ti -3.66 -0.04 3.87; Si -2.39 2.10 4.38; Si 2.49 2.10 4.38; Ti 1.33 0.04 -5.31; Ti 2.43 5.10 -0.13; Si -0.05 5.61 -0.72; Si 3.67 -0.42 4.45; Si 0.17 2.52 -5.31; Si 2.68 4.56 -2.64; Ti -2.28 2.90 -4.67; Si 3.77 0.42 -4.72; Ti 2.61 2.90 -4.68; Si -0.13 -5.96 1.54; Si 0.06 0.98 6.09; Si -2.40 -2.45 -5.28; Si 2.48 -2.45 -5.28; Ti -3.56 0.04 -5.31; Si 1.22 -1.56 6.17; Ti 1.34 4.58 4.42; Si -1.33 -5.05 3.89; Si -0.06 -5.89 -2.87; Si 1.32 6.14 2.10; Si -1.21 -1.90 6.68; Ti -1.12 3.45 6.14; Ti -2.38 0.58 6.71; Ti -1.12 -1.10 -7.01; Ti 2.51 0.58 6.71; Si 1.41 5.39 -4.78; Si -3.66 -1.56 6.18; Si -1.21 -4.97 -5.31; Ti 1.42 6.91 -2.46; Si 1.33 3.06 6.75; Si -2.29 1.39 -7.04; Si -1.38 -7.41 0.00; Si 0.16 1.05 -7.54; Si 2.60 1.39 -7.04; Ti -2.50 -4.03 6.14; Si 0.06 -3.58 -6.97; Si 1.33 -1.50 -7.62; Ti 3.77 -1.10 -7.01; Si -0.05 -4.43 6.75; Si 1.44 3.91 -6.97; Ti -1.00 3.52 -7.57; Ti 0.06 -0.55 8.40; Si -3.56 -1.50 -7.63; Si 0.17 5.58 6.68; Si -1.09 1.94 8.44; Ti -2.38 -3.97 -7.57; Si -1.32 -6.50 6.09; Si 1.22 -3.03 8.41; Si 1.36 1.58 8.94; Si -2.38 -0.93 9.00; Si 2.50 -0.93 9.00; Si 3.80 1.94 8.44; Si -2.28 -0.10 -9.27; Si 2.60 -0.10 -9.27; Ti 1.42 2.39 -9.30; Ti -1.21 -3.40 9.03; Si -3.52 1.58 8.94; Si -1.11 -2.63 -9.33; Ti 0.16 -0.48 -9.85; Si 2.60 4.46 8.41; Ti 0.16 4.08 9.03; Si -1.22 -6.44 -7.54; Si -1.02 1.99 -9.87; Si 1.34 -2.96 -9.83; Si 0.27 4.86 -9.33; Ti 0.04 -5.10 -9.30; Si -1.11 0.37 10.71; Si 3.87 1.99 -9.87; Ti 1.44 6.94 8.41; Si 0.07 -2.12 10.84; Si 2.71 4.52 -9.83; Si 0.10 2.43 11.06; Ti 1.35 0.06 11.25; Si 3.77 0.37 10.71; Ti -2.33 2.91 10.79; Ti 2.55 2.91 10.79; Si -2.40 -2.32 11.17; Si 2.48 -2.32 11.17; Si 1.45 0.83 -11.61; Ti -3.54 0.06 11.25; Ti -2.29 -1.63 -11.60; Ti 2.59 -1.63 -11.60; Si 0.25 3.37 -11.54; Si -3.44 0.83 -11.61; Si -0.99 0.50 -12.11; Ti 1.54 7.00 -9.85; Si 1.45 5.37 10.84; Si -1.28 -5.05 11.06; Si -1.13 -4.12 -11.54; Si 0.14 -2.05 -12.17; Si 3.89 0.50 -12.11; Ti -2.19 2.97 -12.21; Ti 2.69 2.97 -12.21; Ti -1.04 -1.04 13.01; Si -2.10 1.35 13.00; Si 2.78 1.35 13.00; Si 1.52 5.43 -12.17; Si 0.16 -3.43 13.04; Ti 3.85 -1.04 13.01; Ti 0.30 1.87 13.56; Si 1.54 4.06 13.04; Si 1.39 -0.61 -13.71; Si -2.23 -3.23 13.52; Si -3.50 -0.61 -13.71; Si -0.86 4.25 13.52; Ti -1.07 -5.62 13.56"}, "run_times": ["relaxations with the learned potential PET-MAD, which propose the guest's sites, 3 runs (96 to 144 atoms): 61 to 216 s each on 16 vCPUs (AMD EPYC).", "r²SCAN relaxation, 22 runs (96 to 144 atoms): 70 to 421 s each on 8 vCPUs (AMD EPYC, Intel Xeon).", "r²SCAN single point, with a search for lower electronic states, in the DFT code, 2 runs (96 atoms): 284 to 297 s each on 8 vCPUs (AMD EPYC).", "PBEsol stresses of the perfect crystal, for its lattice, in the DFT code (6 atoms): 76 s on 16 vCPUs (AMD EPYC).", "PBEsol single point, with a search for lower electronic states, in the DFT code, 2 runs (96 atoms): 149 to 220 s each on 8 vCPUs (AMD EPYC).", "RPBE stresses of the perfect crystal, for its lattice, in the DFT code (6 atoms): 59 s on 16 vCPUs (AMD EPYC).", "RPBE single point, with a search for lower electronic states, in the DFT code, 2 runs (96 atoms): 164 to 172 s each on 8 vCPUs (AMD EPYC, Intel Xeon).", "r²SCAN single point, with a search for lower electronic states, in the DFT code, 2 runs (144 atoms): 28 to 53 s each on one H200.", "r²SCAN single point, with a search for lower electronic states, in the DFT code, 9 runs (144 atoms): 269 to 643 s each on 16 vCPUs (AMD EPYC).", "PBEsol single point, with a search for lower electronic states, in the DFT code (144 atoms): 186 s on 16 vCPUs (Intel Xeon).", "PBEsol single point, with a search for lower electronic states, in the DFT code, 3 runs (144 atoms): 16 to 21 s each on one H200.", "RPBE single point, with a search for lower electronic states, in the DFT code (144 atoms): 152 s on 16 vCPUs (AMD EPYC).", "RPBE single point, with a search for lower electronic states, in the DFT code, 4 runs (144 atoms): 17 to 21 s each on one H200.", "PBEsol single point, with a search for lower electronic states, in the DFT code (144 atoms): 26 s on one H100."]}